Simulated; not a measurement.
{"fragment": "Ir(CO)3", "formula": "IrC3O3", "face": "IrSi(011)", "about": "Part of a network of reactions for the thermal atomic layer deposition of IrSi on itself. The slab was cut from the crystal at rev-vdW-DF2's lattice (a = 5.556, b = 3.295, c = 6.265 Å), and is 7.4 Å thick, with its lowest 50% of atoms held and Si outermost. In rev-vdW-DF2 it had the lowest surface energy, by only 1 to 3%, of 38 endings of 9 low-index faces that aren't polar, each in its smallest cell, at chemical potentials midway between those of the film's equilibria with its two neighbouring solids. In rev-vdW-DF2's tests of this slab with Cl, CO and an adatom, a finer k-mesh than the energies' moved an energy of adsorption by up to 0.03 eV (1.6%), and more held layers by 0.07 eV (4.1%), where the percentages are of those energies' mean size.", "method": "Plane-wave PAW DFT. rev-vdW-DF2 made the structures and vibrations, from starts that learned potentials proposed, and r²SCAN+rVV10, optB88-vdW and RPBE are single points on those structures. optB88-vdW is close kin to rev-vdW-DF2, so their agreement shows little, and RPBE has no dispersion, so it binds large fragments too weakly. A star marks what is adsorbed. Each fragment is alone in its cell on a clean face, where a film that grows is crowded and rough. Energies are electronic, with no zero-point energy unless they say so. The slab is Ir48Si48, with its lowest 48 atoms held, in a cell of 1.57 nm² by 25 Å, with a dipole correction. Its k-mesh is 2×2 shifted for structures and 2×2 shifted for energies, which are extrapolated from a Gaussian smearing of 0.2 eV. Each energy had a search for lower electronic states. rev-vdW-DF2's also tested for a magnet, and the other methods have spin only where it found one. Free molecules and solids were relaxed in rev-vdW-DF2 too, in cells and meshes of their own, and each method has one cutoff for them and the slab. Atoms count as bonded within 1.22 times the sum of their covalent radii plus 0.1 Å, and hollows of different stacking aren't told apart. Wavenumbers are with the slab held still, so by the reduced mass the stretch of a bond to one of its atoms is too low, by up to about half where that atom is much the lighter.", "search": "The learned potential PET-MAD relaxed 112 starts, which were made by docking it at random sites. It then tried 96 changes to the lowest. Another learned potential relaxed 144 more starts. DFT relaxed 5 of the proposed structures.", "known_errors": ["Against 9 binding energies of H, O and small molecules on Ru, Rh and Ir, derived from measurements, the mean absolute error was 0.33 eV (29% of the mean size) in rev-vdW-DF2, 0.49 (43%) in r²SCAN+rVV10, 0.33 (29%) in optB88-vdW and 0.29 (25%) in RPBE. In rev-vdW-DF2, all of them were too strong. RPBE's error is mostly that of NH₃ and two alkanes, which it binds too weakly or not at all. In rev-vdW-DF2, 7 differences between them of over 0.2 eV (0.61 on average) were 25% off, and 100% had the right sign. So rev-vdW-DF2 missed our pass mark (0.2 eV and 25%, with differences under 50% off and 85% right in sign). Trends between faces are barely tested. No measured case had a halogen, a precursor or a large ligand, or was on Mo or a compound.", "In all 26 whole reactions that were checked against tabulated enthalpies (of metal halides, carbonyls and RuO₄), all four methods put the way from the gaseous precursor to the film too far uphill, by a mean 1.6 to 1.9 eV a molecule (47% to 57% of the mean size). Their spread doesn't show this error, and how it's shared among the steps is unknown.", "A random 75 early fragments were searched again, about three times as hard and from another seed. In rev-vdW-DF2 that found a state over 0.1 eV lower (3% of a mean formation energy) in 6 of them, by at most 0.8 eV. The larger ones among them had had about 50 to 65 starts on PET-MAD, where later ones have 112."], "first_starts_that_became_something_else_on_PET-MAD": {"Ir(CO)2* + CO*": 9, "IrC(CO)2* + O*": 1}, "formation_energy_eV": {"reaction": "Ir(solid) + 3 CH4(g) + 3 H2O(g) → Ir(CO)3* + 9 H2(g)", "rev-vdW-DF2": 3.83, "r²SCAN+rVV10": 4.24, "optB88-vdW": 3.74, "RPBE": 4.88, "range": "1.14 eV, 27% of their mean size (0.50 eV without RPBE)", "signs": "agree"}, "in_rev-vdW-DF2": {"bonded": "Ir to 4 Ir and 2 Si; C to 1 Ir (×2); O to 1 Si", "bonds_to_the_slab_Å": {"Ir1–Si(s)": [2.42, 2.86], "Ir1–Ir(s)": [2.77, 2.92, 2.98, 3.04], "C2–Ir(s)": [1.97], "O3–Si(s)": [1.94], "C4–Ir(s)": [2.02]}, "own_bonds_Å": {"Ir1–C2": 2.01, "C2–O3": 1.27, "Ir1–C4": 2.09, "C4–O5": 1.18, "Ir1–C6": 1.86, "C6–O7": 1.15}, "bader_charge_e": -0.95, "bader_charges_e": {"Ir1": 0.18, "C2": 0.52, "O3": -1.24, "C4": 0.81, "O5": -1.09, "C6": 0.97, "O7": -1.09}, "work_function_eV": {"clean": 4.95, "with_it": 5.34}, "d_band_centre_of_the_bonded_atoms_when_clean_eV": -2.11, "largest_move_of_a_slab_atom_Å": 0.62, "wavenumbers_cm-1": "57 60 65 90 113 125 172 230 305 384 429 438 453 466 490 518 552 708 1376 1792 2022", "poses_and_their_eV_above_it_on_the_structures_mesh": [["Ir to 4 Ir and 2 Si; C to 1 Ir (×2); O to 1 Si", 0.0], ["Ir to 4 Ir and 2 Si; C to 1 Ir (×2)", 0.03], ["Ir to 4 Ir and 2 Si; C to 2 Ir; C to 1 Ir and 1 Si; O to 1 Si", 0.2], ["Ir to 3 Ir and 2 Si; C to 1 Ir (×2); O to 1 Si (×2)", 0.37]], "structure_Å": "Ir1 0.00 0.00 1.20; C2 -0.23 2.00 1.12; O3 -0.13 3.13 1.68; C4 -1.87 -0.80 1.71; O5 -2.34 -1.21 2.71; C6 0.77 -0.26 2.87; O7 1.23 -0.38 3.92; Si(s) -0.25 -0.37 -1.63; Ir(s) 1.84 0.85 -0.98; Ir(s) -2.48 -0.61 -0.21; Ir(s) -0.43 -2.47 -0.52; Ir(s) -0.84 1.79 -0.74; Si(s) 1.67 -1.36 0.09; Si(s) -0.58 4.20 0.13"}, "run_times": ["a search for a fragment's poses with the learned potential PET-MAD (103 atoms): 1,281 s on 16 vCPUs (Intel Xeon).", "relaxations with a learned potential, and not DFT (103 atoms): 33 s on one shared H100.", "rev-vdW-DF2 relaxation of a slab, 6 runs (96 to 103 atoms): 55 to 596 s each on 16 vCPUs (AMD EPYC, Intel Xeon).", "rev-vdW-DF2 single point on a slab, with a search for lower electronic states, 4 runs (96 to 103 atoms): 29 to 411 s each on 16 vCPUs (AMD EPYC, Intel Xeon).", "r²SCAN+rVV10 single point on a slab, with a search for lower electronic states, 2 runs (96 to 103 atoms): 116 to 212 s each on 16 vCPUs (AMD EPYC).", "optB88-vdW single point on a slab, with a search for lower electronic states, 2 runs (96 to 103 atoms): 31 to 45 s each on 16 vCPUs (AMD EPYC, Intel Xeon).", "RPBE single point on a slab, with a search for lower electronic states, 2 runs (96 to 103 atoms): 21 to 33 s each on 16 vCPUs (AMD EPYC).", "rev-vdW-DF2 force constants of an adsorbate by finite differences in the DFT code, 2 runs (103 atoms): 457 to 530 s each on 16 vCPUs (AMD EPYC)."]}